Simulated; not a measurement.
{"formula": "Sc8RhSn2", "space_group": "Immm", "property": "Bader charges", "method": {"name": "r²SCAN, with Bader's analysis of the density", "program": "our DFT code", "known_error": "In our tests on over 100 crystals, our DFT code's and VASP's mean charges of an element differed by 0.01 e in the median, and by about 0.3 e at most, in perchlorates, where our DFT code's match a calculation with all the electrons."}, "notes": ["Sites are numbered by element in the order of the structure's list, and are given only where an element's atoms differ by 0.05 e or more.", "A Bader charge is not an oxidation state: in a salt it's usually smaller, and in an alloy it also counts how the atoms share the space.", "Our own script averages the atoms' charges, and gives any maximum of the density on a bond between two like atoms of a non-metal or metalloid to those atoms.", "Electrons between the atoms, as in an electride, count as an atom's unless the density has a maximum there.", "The values leave out spin–orbit coupling.", "The remaining notes are on the crystal's structure and ground state.", "r²SCAN can give a metal moments that are too large, or that the real one lacks, and can choose the wrong order."], "values": {"mean_charges_e": {"Sc": 1.12, "Rh": -3.64, "Sn": -2.66}, "charges_of_unlike_sites_e": {"Sc1": 1.16, "Sc2": 1.0, "Sc3": 1.16}, "mean_basin_volumes_Å3": {"Sc": 15.0, "Rh": 40.3, "Sn": 42.3}}, "structure": {"cell": {"a": 5.064, "b": 6.564, "c": 14.759}, "sites": [["Sc", "4g", 0, 0.2518, 0], ["Sc", "4i", 0, 0, 0.1857], ["Sc", "8l", 0, 0.2414, 0.3696], ["Rh", "2b", 0, 0.5, 0.5], ["Sn", "4j", 0.5, 0, 0.3144]], "relaxed_in": "r²SCAN", "starting_structure": "a calculated one from the Alexandria database"}, "ground_state": {"method": "r²SCAN", "program": "our DFT code", "energy_above_hull_meV_per_atom": 77, "magnetic_order": "ferromagnetic"}, "run_times": {"this_property": ["Our DFT code, r²SCAN single point with Bader charges (11 atoms, 480 k-points, spin-polarised): 79 s on 16 vCPUs (AMD EPYC)."]}}